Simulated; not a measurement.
{"property": "capture of carriers at a defect's level", "host": "wurtzite GaN", "formula": "GaN", "space_group": "P6_3mc", "defect": "Mn on a site of Ga next to S on a site of N", "symbol": "Mn_Ga–S_N", "level": "(+2/+1)", "series": ["Capture at the levels of Mn_Ga–S_N in wurtzite GaN", "Capture at the (+2/+1) level of Mn_Ga in wurtzite GaN, alone and with a neighbouring defect", "Capture at the (+2/+1) level of S_N in wurtzite GaN, alone and with a neighbouring defect"], "method": "Every value is calculated by DFT, and not measured, in our plane-wave PAW DFT code. Each is under its method's name: the screened hybrid HSE06; DD-r²SCAN, which is r²SCAN with a share of 1/ε∞ = 0.184 of unscreened exact exchange; the middle-range hybrid HISS; or plain r²SCAN, whose gap is too narrow. The cell has 156 sites, on r²SCAN's lattice, with one mean-value k-point and smooth cutoffs centred on 480 eV (HSE06 and HISS) and 510 eV (DD-r²SCAN and r²SCAN). Each charge's start came from a search of many sites, shapes and spins in r²SCAN and HSE06, on an earlier build. HSE06 relaxed those starts. To find two states that a downhill path joins, one charge's structure is then given the other charge and relaxed. Each method relaxed both states at those spins, and followed each along the line through the minima, with closed shells kept unpolarised. Lower electronic states were searched for at both minima's structures, and not at the other points. The points take a looser SCF tolerance than the default, which moved a test's energy by under 0.2 meV. Where the carrier leaves its orbital on the defect, the difference of the two curves is extended as a straight line. Levels have Kumagai and Oba's correction (Phys. Rev. B 89, 195205), and count from that method's own band edges. The ions beyond the cell are added, as a second vibration that a point charge displaces, to the relaxation energies, Huang–Rhys factors, light, barriers and cross-sections. Cross-sections follow Alkauskas, Yan and Van de Walle (Phys. Rev. B 90, 075202), on each method's anharmonic curves. All take HSE06's electron–phonon coupling with the bands within 26 meV of the edge, uncorrected for the cell's charge, and a point charge's Sommerfeld factor at HSE06's harmonic mean mass. That analysis is by our own code. There is no spin–orbit coupling, dispersion term, vibrational entropy or narrowing of the gap by vibrations.", "lab_check": {"result": "This kind missed most of the marks that were set before it was compared with measurements. Only its levels passed. The figures are HSE06's, mostly for Si, Ge and GaN, and no gate oxide or silicon nitride was checked.", "levels": "Passed in HSE06 and DD-r²SCAN, and missed in the other two. 55 of 57 were found, and missed by 0.13 eV on average (10% of the gap), and by up to 0.67. DD-r²SCAN's missed by 0.13, HISS's by 0.18 and r²SCAN's by 0.28. Differences within a host missed by 0.14 eV, which is 90% of their mean size, though those over 0.2 eV had the right sign in 93% of pairs. The only three in oxides (Ga₂O₃ and ZnO) were all about 0.4 eV too shallow (34 to 71% of their depth). HSE06's gaps of GaN and AlN are 8% too narrow, and the other hybrids' 5 to 16% too wide. Oxides' gaps may be further off.", "relaxation_energies": "Missed. 20 were too large by 0.17 eV on average (53% of the measured mean), as an offset and not a factor, and the other hybrids' were larger still. In GaN about 0.07 eV of that comes from how the measured ones are defined. Changes within a host were good to 28%, and those over 0.1 eV had the right sign in 96% of pairs. Ten phonon energies were 37% too low, largely as they leave out the ions beyond the cell.", "light": "Missed. All 16 energies were too low, by 0.45 eV on average (17%; DD-r²SCAN's missed by 12% and HISS's by 11%) and by up to 1.3 in ZnO, though changes over 0.2 eV within a host all had the right sign. Ten widths in GaN were within 11% on average, but their order was unreliable.", "cross_sections": "Missed badly. 30 of 44 got a value. The 16 that release under three times their relaxation energy were off by a median factor of 10, and by up to 10⁵. The other 14 were off by a median factor of about 6,000, and by up to 10¹⁰ or more, nearly all too low, as were all 7 at attractive centres.", "barriers": "Missed. The cross-sections' own had a value for only 11, which missed by 0.02 eV on average, or as much as their size. Of the 16 classical barriers on the curves, 8 were under 0.1 eV, and the rest were 0.12 to 2.3 eV. So a high barrier or a small cross-section here doesn't show that the real capture is slow."}, "known_error": "A random sample, of 69 levels of 25 defects, was repeated in HSE06 in a cell about twice as large, at one k-point. In gaps over 2 eV the levels moved by 0.3% of the gap on average, the relaxation energies by 1.5% of their mean and the barriers by 5% of theirs. In narrower gaps those were 1.3%, 7% and 27%, the last mostly in a few cases. Cross-sections typically moved under twofold, but at worst by over 10⁵ (in Ge). By the later, fuller set of those repeats, about one in nine distances between the minima, and one in seven Huang–Rhys factors, moved by 10% or more. Searching 26 crossings in all coordinates changed their barriers by about 20% of their mean, and lowered 5 by over 0.1 eV. In a small cell, VASP's HSE06 repeated 172 sums of the two relaxation energies to 0.3% of their mean in the wider gaps, and to 0.5% in the narrower. In one more it ended in another electronic state, and was 55% higher. A barrier that rests on an extended curve is rough. Searching 61 defects again, with three times the random moves, found a lower state at 7 of their 183 stable charges (4%).", "definitions": "Q is the mass-weighted distance along the straight line from the higher charge's minimum (x = 0) to the lower's (x = 1). A charge's relaxation energy is its energy at the other's structure above its own minimum. Its phonon energy is from the cell's curvature along Q about that minimum, and its Huang–Rhys factor counts the phonons in its relaxation. A barrier on the curves is the least classical energy at which the two states meet, with the carrier at its band's edge. Tunnelling or a crossing off the line can make a real activation energy far lower, and a repulsive centre's field adds to it. Marcus's is (released − λ)²/4λ, for the mean relaxation energy λ, where the two are within twofold. A capture is inverted if it releases more than the final charge's relaxation energy. Light's energies are vertical ones, between the level and that band's edge. They're given where they lie in the gap and both charges keep the carrier on the defect, and don't show that it glows. A width is at half height, for a Gaussian. It takes one vibration along the line for all those in the cell, and so is narrower than they would give wherever soft and stiff ones both take part. A cross-section is for direct capture by many phonons alone, into one final structure, and is the coefficient over √(3kT/m), with the density-of-states mass. It leaves out capture through excited or hydrogen-like states, other vibrations, Auger capture and light, so a real one can be far larger. The carrier is taken to be in its band, though many oxides trap holes by themselves. A host's atom between the sites, with an empty site beside it, has sometimes just swung aside by about 1 Å, with its bonds whole. A small v is a vacancy.", "notes_with_values_in_HSE06_unless_they_name_another_method": ["Some of these results are doubtful; see the notes after them."], "band_gap_eV": {"HSE06": 3.21, "DD-r²SCAN": 3.69, "HISS": 4.06, "r²SCAN": 2.36}, "level_above_valence_band_eV": {"HSE06": 0.31, "DD-r²SCAN": 0.47, "HISS": 0.3, "r²SCAN": 0.25}, "distance_between_the_minima_u½Å": {"HSE06": 1.62, "DD-r²SCAN": 1.56, "HISS": 1.47, "r²SCAN": 1.49}, "longest_move_of_an_atom_Å": {"HSE06": 0.13, "DD-r²SCAN": 0.15, "HISS": 0.16, "r²SCAN": 0.14}, "part_of_each_relaxation_energy_from_ions_beyond_the_cell_eV": 0.14, "states": [{"charge": 2, "net_spin_μB": 3, "structure_in_HSE06": "One Mn lies 0.49 Å from a 4-fold site of Ga, with 3 N at 1.83 to 1.89 Å and 1 S at 2.23 Å. Those two atoms are 2.23 Å apart.", "relaxation_energy_eV": {"HSE06": 0.52, "DD-r²SCAN": 0.51, "HISS": 0.52, "r²SCAN": 0.47}, "phonon_energy_meV": {"HSE06": 37, "DD-r²SCAN": 37, "HISS": 39, "r²SCAN": 37}, "Huang_Rhys_factor": {"HSE06": 12.0, "DD-r²SCAN": 11.0, "HISS": 11.0, "r²SCAN": 10.0}}, {"charge": 1, "net_spin_μB": 4, "structure_in_HSE06": "One Mn lies 0.47 Å from a 4-fold site of Ga, with 3 N at 1.90 to 1.97 Å and 1 S at 2.34 Å. One S lies on a 4-fold site of N, with 3 Ga at 2.24 to 2.26 Å and 1 Mn at 2.34 Å. Those two atoms are 2.34 Å apart.", "relaxation_energy_eV": {"HSE06": 0.63, "DD-r²SCAN": 0.61, "HISS": 0.6, "r²SCAN": 0.56}, "phonon_energy_meV": {"HSE06": 40, "DD-r²SCAN": 40, "HISS": 42, "r²SCAN": 39}, "Huang_Rhys_factor": {"HSE06": 14.0, "DD-r²SCAN": 13.0, "HISS": 13.0, "r²SCAN": 12.0}}], "electron_capture": {"reaction": "Mn_Ga–S_N(+2) + e⁻ → Mn_Ga–S_N(+1)", "centre": "attractive", "energy_released_eV": {"HSE06": 2.9, "DD-r²SCAN": 3.22, "HISS": 3.76, "r²SCAN": 2.12}, "barrier_rests_on_an_extended_curve_in": "HSE06, DD-r²SCAN, HISS and r²SCAN", "barrier_on_the_curves_eV": {"DD-r²SCAN": "over 2.5", "HISS": "over 2.5"}, "Marcus's_barrier_eV": {"HSE06": 2.37, "DD-r²SCAN": "over 2.5", "HISS": "over 2.5", "r²SCAN": 1.24}, "emitted_light_eV": {"HSE06": 2.28, "DD-r²SCAN": 2.61, "HISS": 3.16, "r²SCAN": 1.56}, "its_width_at_0_K_eV": {"HSE06": 0.41, "DD-r²SCAN": 0.43, "HISS": 0.44, "r²SCAN": 0.41}, "doubts_on_the_cross_section": "In HSE06 the capture releases over three times its relaxation energy, where one vibration gives far too little, and other routes usually take over. The coupling is that of one of several orbitals of nearly the same energy, so the carrier's own may differ. An attractive centre often captures much faster through its hydrogen-like states.", "direct_multiphonon_cross_section_at_300_K_cm²": {"HSE06": "under 1e-24", "DD-r²SCAN": "under 1e-24", "HISS": "under 1e-24", "r²SCAN": 1.3e-24}, "in_HSE06": {"coupling_eV_per_u½Å": 0.002, "coupling_taken_at": "Mn_Ga–S_N(+1)", "Sommerfeld_factor_at_300_K": 15.0}}, "hole_capture": {"reaction": "Mn_Ga–S_N(+1) + h⁺ → Mn_Ga–S_N(+2)", "centre": "repulsive", "energy_released_eV": {"HSE06": 0.31, "DD-r²SCAN": 0.47, "HISS": 0.3, "r²SCAN": 0.25}, "barrier_on_the_curves_eV": {"HSE06": 0.03, "DD-r²SCAN": 0.0, "HISS": 0.03, "r²SCAN": 0.03}, "Marcus's_barrier_eV": {"HSE06": 0.03, "DD-r²SCAN": 0.0, "HISS": 0.03, "r²SCAN": 0.03}, "absorbed_light_that_frees_the_carrier_eV": {"HSE06": 0.94, "DD-r²SCAN": 1.08, "HISS": 0.9, "r²SCAN": 0.81}, "direct_multiphonon_cross_section_at_300_K_cm²": {"HSE06": 1.3e-17, "DD-r²SCAN": 3.3e-17, "HISS": 9.6e-18, "r²SCAN": 8.8e-18}, "its_range_among_the_hybrids_in_decades": 0.5, "in_HSE06": {"coupling_eV_per_u½Å": 0.025, "coupling_taken_at": "Mn_Ga–S_N(+2)", "Sommerfeld_factor_at_300_K": 0.0056, "coefficient_at_300_K_cm³_per_s": 1.3e-10, "cross_section_cm²": {"150 K": 2.7e-18, "450 K": 2.5e-17}, "its_activation_energy_near_300_K_eV": 0.05}}, "agreement_between_methods": {"the_level_lies": {"in the gap's lower half": "HSE06, DD-r²SCAN, HISS and r²SCAN"}, "the_lower_barrier_on_the_curves_is": {"the hole's": "HSE06, DD-r²SCAN, HISS and r²SCAN"}, "the_electron's_capture_is": {"inverted": "HSE06, DD-r²SCAN, HISS and r²SCAN"}, "the_hole's_capture_is": {"not inverted": "HSE06, DD-r²SCAN, HISS and r²SCAN"}, "range_of_λ_among_the_hybrids_as_percent_of_its_mean": 3}, "atoms_in_HSE06": {"orbital_that_takes_the_carrier": "By Löwdin's projections at x = 0.5 and one k-point, which can make like atoms differ, it has 37% on Mn1 (mostly d), 19% on S1 (mostly p), 13% on N2 (mostly p) and 12% on N1 (mostly p), and 3% on the half of the atoms that is furthest from the defect.", "bonds_and_near_distances_that_change_most_Å_from_+2_to_+1": ["Mn1–S1 2.233 → 2.336", "N2–Mn1 1.879 → 1.968", "N1–Mn1 1.826 → 1.899", "Ga3–S1 2.311 → 2.245", "Ga5–N2 2.016 → 1.951", "N1–Ga4 1.984 → 1.926"], "columns": "atom | place at x = 0, in Å from the defect's middle | move to x = 1, in Å | moments at x = 0 and 1, in μB | Bader charges likewise", "nearest_atoms": ["Mn1 | 0.02 -0.01 -1.12 | 0.02 0.09 0.02 | 2.95 3.61 | 1.59 1.52", "S1 | -0.02 0.01 1.12 | -0.01 0.04 0.12 | -0.02 0.09 | -0.95 -1.07", "N1 | 1.59 -0.93 -1.30 | 0.00 -0.06 -0.03 | -0.01 0.03 | -1.56 -1.65", "N2 | -1.66 -0.83 -1.31 | 0.01 -0.06 -0.03 | -0.02 0.02 | -1.54 -1.63", "N3 | -0.12 1.86 -1.31 | 0.01 0.10 -0.02 | 0.01 0.03 | -1.56 -1.65", "Ga1 | 1.78 -1.03 2.05 | -0.02 0.01 0.01 | 0.01 0.01 | 1.63 1.63", "Ga2 | -1.88 -1.01 2.03 | 0.02 0.01 0.01 | 0.00 0.01 | 1.63 1.63", "Ga3 | -0.06 2.13 2.03 | 0.00 0.01 0.03 | 0.00 0.01 | 1.63 1.63", "Ga4 | 1.56 -2.79 -0.61 | 0.00 0.01 -0.02 | 0.01 0.02 | 1.70 1.70", "Ga5 | -1.64 -2.73 -0.63 | 0.00 0.01 -0.02 | 0.01 0.01 | 1.69 1.70"]}, "curves_in_HSE06": {"columns": "x | Q in u½Å | the cell's energy in eV above its own minimum, of Mn_Ga–S_N(+2) | of Mn_Ga–S_N(+1). Brackets mark a point that the curve leaves out, as one charge's electrons are changing their state there or before it, and a dash one that wasn't obtained.", "points": ["-2.33 | -3.77 | 2.602 | –", "-1.72 | -2.79 | 1.405 | –", "-1.14 | -1.85 | 0.608 | –", "-0.58 | -0.93 | 0.150 | (1.060)", "0.00 | 0.00 | 0.000 | 0.482", "0.25 | 0.40 | 0.027 | 0.278", "0.50 | 0.81 | 0.104 | 0.124", "0.75 | 1.21 | 0.224 | 0.031", "1.00 | 1.62 | 0.376 | 0.000", "1.53 | 2.48 | 0.793 | 0.139", "2.11 | 3.41 | (1.379) | 0.593", "2.71 | 4.38 | – | 1.389", "3.36 | 5.44 | – | 2.583"]}, "host_crystal": {"primitive_cell_Å": ["3.1839 0.0000 0.0000", "-1.5920 2.7574 0.0000", "0.0000 0.0000 5.1846"], "supercell_matrix": [[3, -1, 1], [-2, -3, 2], [1, -2, -2]], "nearest_image_Å": 12.6, "means_over_directions_in_r²SCAN": {"optical_permittivity": 5.43, "static_permittivity": 9.95, "mean_longitudinal_optical_phonon_meV": 91}, "masses_of_one_band_and_valley_in_HSE06": {"electron": {"density_of_states": 0.2, "harmonic_mean": 0.2}, "hole": {"density_of_states": 1.4, "harmonic_mean": 0.51}}}, "notes_on_the_results": {"notes_with_values_in_HSE06_unless_they_name_another_method": ["In the search for starts this pair at +2 lay above its separated parts at every Fermi level, so there it isn't bound, and would last only while they can't move."]}, "run_times": ["HSE06 relaxation and search for lower electronic states in our DFT code, 3 runs (156 atoms): 36 to 56 s each on one H100.", "HSE06 in our DFT code: both charges' relaxations, the points of both curves, and the searches for lower electronic states (156 atoms): 292 s on one H100.", "HSE06 relaxation of the perfect supercell, and band edges in the primitive cell, in our DFT code (156 atoms): 19 s on one H200.", "HSE06 electron–phonon couplings with the band edges in our DFT code (156 atoms): 195 s on one H100.", "DD-r²SCAN in our DFT code: both charges' relaxations, the points of both curves, and the searches for lower electronic states (156 atoms): 344 s on one H100.", "DD-r²SCAN relaxation of the perfect supercell, and band edges in the primitive cell, in our DFT code (156 atoms): 17 s on one H200.", "HISS in our DFT code: both charges' relaxations, the points of both curves, and the searches for lower electronic states (156 atoms): 372 s on one H100.", "HISS relaxation of the perfect supercell, and band edges in the primitive cell, in our DFT code (156 atoms): 28 s on one H200.", "r²SCAN in our DFT code: both charges' relaxations, the points of both curves, and the searches for lower electronic states (156 atoms): 1,524 s on 32 vCPUs (AMD EPYC 9755).", "r²SCAN relaxation of the perfect supercell, and band edges in the primitive cell, in our DFT code (156 atoms): 12 s on one H200."]}